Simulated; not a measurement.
{"formula": "Ti5S8", "space_group": "Cm", "property": "one free layer's structure and bands, and the energy to peel it off the crystal", "method": {"name": "r²SCAN+rVV10", "program": "dft", "known_error": "Layers with moments or a Hubbard U are all but untested against measurement, and in our tests of r²SCAN+rVV10 on others its exfoliation energies lay within the wide scatter of measurements for three crystals and 35% under the one measurement for a fourth, and of gapless layers only graphene has been compared, whose work function it put 0.3 eV too low."}, "notes": ["Those differ slightly, which adds to the error of any difference between the runs, and can by itself fail a check.", "The layer is polar, so its work functions are for its lower face and then its upper one, by the heights in its structure.", "The layer's values leave out spin–orbit coupling.", "The free layer keeps the order of spins that it has within the crystal, and no other was tried.", "r²SCAN can give a metal moments that the real one lacks, so the layer's may be false, and so may the bands that it has with them.", "The shortest contact between the crystal's layers is S–S.", "The layer was relaxed with about 14 Å of vacuum between its images, keeping its symmetry, and wasn't tested for distortions or unstable vibrations. Its cell is converged to about 0.3% by its stress, with any steps made between relaxations in fixed cells.", "The space group and the ground state are the bulk crystal's, as are the sizes of the errors in the later notes, though their warnings about the method hold for the layer too.", "The remaining notes are on the crystal's structure and ground state.", "Without a U, r²SCAN+rVV10 can turn an insulating sulfide or selenide with moments into a metal, as r²SCAN did GaV₄S₈ in our tests, though most such metals had no gap in HSE06 either."], "caution": "Some of these results are doubtful; see the notes after them.", "values": {"exfoliation_energy_meV_per_Å2": 22.3, "exfoliation_energy_meV_per_atom": 35, "exfoliation_energy_from_a_better_stacking_meV_per_Å2": 22.7, "layer_band_gap_eV": 0.0, "layer_states_at_fermi_level_per_eV_per_atom": 0.44, "layer_work_function_eV": [5.59, 5.71], "layer_step_in_vacuum_level_eV": 0.12, "layer_magnetic_order": "antiferromagnetic", "layer_thickness_between_outermost_nuclei_Å": 8.66, "layer_strain_when_freed_percent": 0.0, "layer_spacing_in_the_crystal_Å": 11.61, "shortest_contact_between_layers_Å": 3.56}, "structure": {"free_layer": {"layer_group_in_its_standard_setting": "pm11", "cell": {"a": 5.927, "b": 6.832, "gamma": 90.0}, "columns": ["element", "x", "y", "height_Å", "moment_within_its_sphere_μB"], "atoms": [["Ti", 0.3469, 0.25, -2.932, -0.04], ["Ti", 0.3469, 0.75, -2.932, 0.04], ["Ti", 0.8614, 0.0, -2.908, 0.0], ["Ti", 0.8614, 0.5, -2.908, 0.0], ["Ti", 0.3456, 0.25, 0.17, -0.59], ["Ti", 0.3456, 0.75, 0.17, 0.59], ["Ti", 0.5023, 0.0, 2.869, 0.0], ["Ti", 0.5023, 0.5, 2.869, 0.0], ["Ti", 0.0015, 0.25, 2.963, -0.07], ["Ti", 0.0015, 0.75, 2.963, 0.07], ["S", 0.1866, 0.0, -4.33, 0.0], ["S", 0.1866, 0.5, -4.33, 0.0], ["S", 0.688, 0.25, -4.255, 0.0], ["S", 0.688, 0.75, -4.255, 0.0], ["S", 0.0212, 0.25, -1.429, 0.0], ["S", 0.0212, 0.75, -1.429, 0.0], ["S", 0.5192, 0.0, -1.401, 0.0], ["S", 0.5192, 0.5, -1.401, 0.0], ["S", 0.6824, 0.25, 1.44, 0.01], ["S", 0.6824, 0.75, 1.44, -0.01], ["S", 0.1611, 0.0, 1.445, 0.0], ["S", 0.1611, 0.5, 1.445, 0.0], ["S", 0.3395, 0.25, 4.279, 0.02], ["S", 0.3395, 0.75, 4.279, -0.02], ["S", 0.8357, 0.0, 4.33, 0.0], ["S", 0.8357, 0.5, 4.33, 0.0]], "relaxed_in": "r²SCAN+rVV10"}, "bulk_crystal": {"cell": {"a": 23.906, "b": 3.416, "c": 5.927, "beta": 103.83}, "sites": [["Ti", "2a", 0, 0, 0], ["Ti", "2a", 0.1201, 0, 0.4598], ["Ti", "2a", 0.2535, 0, 0.5898], ["Ti", "2a", 0.5038, 0, 0.5039], ["Ti", "2a", 0.7525, 0, 0.1034], ["S", "2a", 0.0654, 0, 0.7435], ["S", "2a", 0.1888, 0, 0.2016], ["S", "2a", 0.3107, 0, 0.9859], ["S", "2a", 0.4411, 0, 0.7774], ["S", "2a", 0.5653, 0, 0.2224], ["S", "2a", 0.6876, 0, 0.6989], ["S", "2a", 0.8136, 0, 0.4874], ["S", "2a", 0.943, 0, 0.2826]], "relaxed_in": "r²SCAN+rVV10", "starting_structure": "a calculated one from the Alexandria database"}}, "ground_state": {"method": "r²SCAN+rVV10", "program": "dft", "energy_above_hull_meV_per_atom": 41, "magnetic_order": "antiferromagnetic"}, "notes_on_the_results": {"notes": ["By an estimate from runs of rigid layers, the crystal would gain 0.4 meV/Å² by sliding its layers to another stacking.", "The cell given is the layer's magnetic one, with 2 times the area of its chemical cell.", "The remaining notes are on the crystal's structure and ground state.", "Another structure of this formula, one from the Materials Project in space group C2/m, lies 38 meV per atom below the crystal.", "Only some starts reach its moments, and DFT often gives such a metal moments that the real one lacks, so this one's may not be real."]}, "run_times": {"this_property": ["r²SCAN+rVV10 single point, 9 runs (26 atoms, spin-polarised): from 68 s (80 k-points, cell with vacuum) to 5.4 min (480 k-points) on 16 vCPUs (AMD EPYC), summing to 36 min.", "r²SCAN+rVV10 relaxation in a fixed cell, 2 runs (26 atoms, 80 k-points, spin-polarised, cell with vacuum, 4 steps): 1.9 to 4.0 min each on 16 vCPUs.", "r²SCAN+rVV10 relaxation in a fixed cell (26 atoms, 80 k-points, spin-polarised, cell with vacuum, 5 steps): 13 min on 16 vCPUs (AMD EPYC).", "r²SCAN+rVV10 single point with band energies (26 atoms, 80 k-points, bands at 88 k-points, spin-polarised, cell with vacuum): 3.1 min on 16 vCPUs (AMD EPYC).", "Together these used 15 vCPU-hours."]}}